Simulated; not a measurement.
{"material": "Ir(111) on ZrO₂(001) (baddeleyite structure)", "family": "metal films on oxides and halides", "design": {"metal": "Ir(111)", "substrate": "ZrO2(001)"}, "interface": "Ir(111) on ZrO₂(001) (baddeleyite structure)", "metal_structure": "fcc", "model": "A clean film on a clean face, at 0 K. It is strained to a common cell with at least six of its atoms to a layer, and never to a smaller one or a multiple of that, even where the two lattices match, so it usually meets the face at many different sites. The work of adhesion is the work to part them, or twice the metal's surface energy if that is less. The contact angle follows from it by the Young–Dupré equation.", "method": "r²SCAN+rVV10 with PAW at 450 eV, in the DFT code. The learned potential PET-MAD searched for the face's reconstruction and the film's placing, and DFT relaxed the lowest that it found, with the ceramic's lower half held and the film's outer layers rigid. There is no dipole correction. Each material's crystal and surface energy, and an insulator's band edges, were calculated once beforehand, and aren't among this design's timed runs.", "check_against_measurements": {"summary": "The work of adhesion was compared with published wetting, mostly read at second hand (Harding 1970, Ogino 1973, Li 1992, Gladkikh 2015, and others). Nearly all is of liquid drops, whose works were divided by 0.78, the median ratio of the liquids' measured tensions to the calculated surface energies. On 46 pairs, changes were 0.73 J/m² off, against 0.84 for predicting none, but changes of substrate alone were no better than predicting none, and Fe, Co and Ni on silica came out about 1 J/m² too low. So the least change is supported only for a change of metal. A single contact angle, fitted to all pairs, does better, at 0.60. Pairs that reacted in the laboratory were left out, though some are allowed here, such as Ti on MgO. The angle was not scored, and the height and the barrier are unchecked. Three pairs that were found later, on Y₂O₃ and BaTiO₃, were missed by 0.4 to 0.6 J/m², and leave those figures nearly as they are. Only 16 of the listed crystals were compared, so the rest are unchecked, as are films of Sb, Bi and compounds.", "properties": {"work of adhesion": {"bar": "missed, with an error in a change of 0.73 J/m² where at most 0.45 was allowed, and 73% of signs right where 80% were needed", "least_change_taken_as_resolved": "0.8 J/m²"}}, "failed": {"a work of adhesion's change between two substrates": "an error in a change of 0.68 J/m², against a bar of 0.45 and 0.60 for predicting no change"}}, "work_of_adhesion_J_per_m2": 1.45, "work_to_part_J_per_m2": 1.45, "work_to_part_before_sides_relax_J_per_m2": 1.96, "work_to_part_by_PET_MAD_J_per_m2": 1.01, "contact_angle_degrees": 120, "metal_surface_energy_J_per_m2": 2.91, "ceramic_surface_energy_mean_of_both_faces_J_per_m2": 1.85, "first_layer_above_highest_ceramic_atom_angstrom": 1.96, "first_layer_to_nearest_ceramic_atom": {"Ir–O": {"least_angstrom": 2.01, "mean_angstrom": 2.6}, "Ir–Zr": {"least_angstrom": 2.89, "mean_angstrom": 3.2}}, "area_angstrom2": 80.5, "film_principal_strains": [0.0376, -0.0621], "angle_as_laid_between_film_shortest_in_plane_bond_and_face_shortest_repeat_degrees": 8.3, "k_mesh": [4, 3, 1], "electron_barrier_with_HSE06_edges_eV": 1.82, "ceramic_HSE06_gap_on_its_mesh_eV": 5.23, "barrier_range_over_the_middle_atoms_eV": 0.49, "barrier_definition": "The bulk's HSE06 conduction edge, lined up on the electrostatic potential at the slab's middle atoms, less the slab's r²SCAN+rVV10 Fermi level. The range is the span of those atoms' line-ups. That span is between single sites of a thin, relaxed slab, and isn't the mean's error. In 101 test designs the innermost atoms alone moved the mean by at most about 0.25 eV.", "bulk_HSE06_and_r2SCAN_edges_seconds_on_16_CPUs": 103, "structure_relaxed_by_PET_MAD": {"cell_angstrom": [[5.131, 5.232, 0.0], [-10.261, 5.232, 0.0], [0.0, 0.0, 29.569]], "elements": ["O", "O", "O", "O", "O", "O", "Zr", "Zr", "Zr", "Zr", "Zr", "Zr", "O", "O", "O", "O", "O", "O", "O", "O", "O", "O", "O", "O", "Zr", "Zr", "Zr", "Zr", "Zr", "Zr", "O", "O", "O", "O", "O", "O", "O", "O", "O", "O", "O", "O", "Zr", "Zr", "Zr", "Zr", "Zr", "Zr", "O", "O", "O", "O", "O", "O", "O", "O", "O", "O", "O", "O", "Zr", "Zr", "Zr", "Zr", "Zr", "Zr", "O", "O", "O", "O", "O", "O", "Ir", "Ir", "Ir", "Ir", "Ir", "Ir", "Ir", "Ir", "Ir", "Ir", "Ir", "Ir", "Ir", "Ir", "Ir", "Ir", "Ir", "Ir", "Ir", "Ir", "Ir", "Ir", "Ir", "Ir", "Ir", "Ir", "Ir", "Ir", "Ir", "Ir", "Ir", "Ir", "Ir", "Ir", "Ir", "Ir", "Ir", "Ir", "Ir", "Ir", "Ir", "Ir", "Ir", "Ir", "Ir", "Ir", "Ir", "Ir", "Ir", "Ir", "Ir", "Ir"], "positions_angstrom": [[-3.629, 6.755, 5.5], [-8.759, 6.755, 5.5], [1.502, 6.755, 5.5], [-6.431, 4.196, 5.853], [3.831, 4.196, 5.853], [-1.3, 4.196, 5.853], [-4.851, 5.473, 6.418], [-9.981, 5.473, 6.418], [0.28, 5.473, 6.418], [-2.474, 8.018, 6.655], [2.656, 2.786, 6.655], [-2.474, 2.786, 6.655], [-0.965, 6.784, 7.164], [-6.096, 6.784, 7.164], [-0.965, 1.551, 7.164], [-4.058, 9.145, 7.59], [1.073, 3.913, 7.59], [-4.058, 3.913, 7.59], [-3.7, 6.456, 8.071], [-8.831, 6.456, 8.071], [1.43, 6.456, 8.071], [-6.849, 3.55, 8.598], [3.413, 3.55, 8.598], [-1.718, 3.55, 8.598], [-0.045, 7.626, 9.004], [-5.176, 7.626, 9.004], [-0.045, 2.394, 9.004], [-8.047, 4.996, 9.369], [2.214, 4.996, 9.369], [-2.917, 4.996, 9.369], [-1.259, 6.177, 9.763], [-6.39, 6.177, 9.763], [-1.259, 0.945, 9.763], [-4.507, 9.114, 10.402], [0.624, 3.881, 10.402], [-4.507, 3.881, 10.402], [-4.043, 6.568, 10.738], [1.09, 1.333, 10.731], [1.07, 6.555, 10.749], [-7.26, 4.28, 11.272], [3.006, 4.26, 11.253], [-2.148, 4.283, 11.276], [-0.506, 5.468, 11.684], [-5.624, 5.479, 11.668], [4.665, 5.438, 11.641], [-3.337, 8.077, 12.052], [1.758, 2.868, 12.05], [-3.381, 2.845, 12.035], [-1.693, 6.877, 12.562], [-6.826, 6.897, 12.503], [-1.702, 1.621, 12.45], [-4.838, 9.223, 12.958], [0.252, 4.02, 12.984], [-4.868, 3.999, 12.974], [-4.423, 6.62, 13.465], [0.695, 1.34, 13.472], [0.678, 6.603, 13.554], [-2.471, 8.881, 13.953], [2.614, 3.672, 13.908], [-2.526, 3.569, 13.897], [-0.882, 7.737, 14.459], [-5.994, 7.831, 14.322], [-0.997, 2.312, 14.332], [-8.683, 5.151, 14.702], [1.342, 5.006, 14.715], [-3.62, 5.088, 14.587], [-1.894, 6.062, 15.189], [-7.048, 6.362, 15.223], [3.078, 6.098, 15.228], [-5.176, 4.182, 15.453], [-5.11, 9.33, 15.429], [-0.019, 3.653, 15.464], [-0.549, 3.35, 17.432], [3.305, 6.116, 17.324], [2.171, 3.719, 17.53], [-2.19, 5.33, 17.146], [-3.332, 2.93, 17.528], [0.616, 5.772, 17.415], [-4.988, 4.855, 17.403], [-1.024, 7.701, 17.535], [-6.618, 6.876, 17.199], [-7.727, 4.48, 17.512], [-3.74, 7.323, 17.502], [-9.284, 6.516, 17.436], [-5.341, 9.316, 17.443], [0.695, 4.218, 19.686], [-0.515, 1.803, 19.607], [3.487, 4.631, 19.63], [-0.883, 6.234, 19.715], [-2.015, 3.865, 19.584], [1.902, 6.628, 19.673], [-3.675, 5.8, 19.631], [-4.818, 3.404, 19.689], [-5.273, 7.809, 19.602], [-6.39, 5.425, 19.65], [-2.482, 8.226, 19.714], [-7.977, 7.424, 19.684], [-9.188, 5.018, 19.674], [1.99, 5.114, 21.856], [0.806, 2.699, 21.856], [-0.378, 0.284, 21.856], [0.412, 7.127, 21.856], [-0.772, 4.712, 21.856], [-1.956, 2.297, 21.856], [-2.351, 6.724, 21.856], [-3.535, 4.309, 21.856], [-3.93, 8.737, 21.856], [-5.114, 6.322, 21.856], [-6.298, 3.907, 21.856], [-6.692, 8.334, 21.856], [-7.876, 5.919, 21.856], [-0.641, 3.236, 24.069], [3.306, 6.053, 24.069], [2.122, 3.638, 24.069], [-2.22, 5.248, 24.069], [-3.404, 2.833, 24.069], [0.543, 5.651, 24.069], [-4.982, 4.846, 24.069], [-1.036, 7.663, 24.069], [-6.561, 6.858, 24.069], [-7.745, 4.443, 24.069], [-3.798, 7.261, 24.069], [-9.324, 6.456, 24.069], [-5.377, 9.273, 24.069]]}, "structure_relaxed_by_DFT": {"cell_angstrom": [[5.131, 5.232, 0.0], [-10.261, 5.232, 0.0], [0.0, 0.0, 29.569]], "elements": ["O", "O", "O", "O", "O", "O", "Zr", "Zr", "Zr", "Zr", "Zr", "Zr", "O", "O", "O", "O", "O", "O", "O", "O", "O", "O", "O", "O", "Zr", "Zr", "Zr", "Zr", "Zr", "Zr", "O", "O", "O", "O", "O", "O", "O", "O", "O", "O", "O", "O", "Zr", "Zr", "Zr", "Zr", "Zr", "Zr", "O", "O", "O", "O", "O", "O", "O", "O", "O", "O", "O", "O", "Zr", "Zr", "Zr", "Zr", "Zr", "Zr", "O", "O", "O", "O", "O", "O", "Ir", "Ir", "Ir", "Ir", "Ir", "Ir", "Ir", "Ir", "Ir", "Ir", "Ir", "Ir", "Ir", "Ir", "Ir", "Ir", "Ir", "Ir", "Ir", "Ir", "Ir", "Ir", "Ir", "Ir", "Ir", "Ir", "Ir", "Ir", "Ir", "Ir", "Ir", "Ir", "Ir", "Ir", "Ir", "Ir", "Ir", "Ir", "Ir", "Ir", "Ir", "Ir", "Ir", "Ir", "Ir", "Ir", "Ir", "Ir", "Ir", "Ir", "Ir", "Ir"], "positions_angstrom": [[-3.629, 6.755, 5.5], [-8.759, 6.755, 5.5], [1.502, 6.755, 5.5], [-6.431, 4.196, 5.853], [3.831, 4.196, 5.853], [-1.3, 4.196, 5.853], [-4.851, 5.473, 6.418], [-9.981, 5.473, 6.418], [0.28, 5.473, 6.418], [-2.474, 8.018, 6.655], [2.656, 2.786, 6.655], [-2.474, 2.786, 6.655], [-0.965, 6.784, 7.164], [-6.096, 6.784, 7.164], [-0.965, 1.551, 7.164], [-4.058, 9.145, 7.59], [1.073, 3.913, 7.59], [-4.058, 3.913, 7.59], [-3.7, 6.456, 8.071], [-8.831, 6.456, 8.071], [1.43, 6.456, 8.071], [-6.849, 3.55, 8.598], [3.413, 3.55, 8.598], [-1.718, 3.55, 8.598], [-0.045, 7.626, 9.004], [-5.176, 7.626, 9.004], [-0.045, 2.394, 9.004], [-8.047, 4.996, 9.369], [2.214, 4.996, 9.369], [-2.917, 4.996, 9.369], [-1.259, 6.177, 9.763], [-6.39, 6.177, 9.763], [-1.259, 0.945, 9.763], [-4.507, 9.114, 10.402], [0.624, 3.881, 10.402], [-4.507, 3.881, 10.402], [-4.042, 6.573, 10.716], [1.087, 1.334, 10.711], [1.064, 6.555, 10.731], [-7.25, 4.28, 11.257], [3.013, 4.256, 11.233], [-2.145, 4.278, 11.264], [-0.512, 5.471, 11.693], [-5.622, 5.488, 11.672], [4.666, 5.438, 11.643], [-3.326, 8.081, 12.054], [1.759, 2.87, 12.048], [-3.382, 2.838, 12.036], [-1.716, 6.857, 12.561], [-6.834, 6.899, 12.485], [-1.71, 1.61, 12.435], [-4.826, 9.236, 12.931], [0.254, 4.029, 12.962], [-4.858, 4.021, 12.95], [-4.426, 6.645, 13.433], [0.701, 1.354, 13.452], [0.672, 6.619, 13.532], [-2.456, 8.895, 13.94], [2.614, 3.688, 13.879], [-2.531, 3.554, 13.883], [-0.877, 7.762, 14.492], [-5.98, 7.876, 14.305], [-0.995, 2.306, 14.321], [-8.628, 5.194, 14.702], [1.333, 5.014, 14.696], [-3.586, 5.114, 14.532], [-1.872, 6.032, 15.158], [-6.988, 6.398, 15.201], [3.071, 6.096, 15.207], [-5.148, 4.246, 15.398], [-5.121, 9.393, 15.374], [-0.095, 3.709, 15.399], [-0.56, 3.345, 17.352], [3.298, 6.122, 17.29], [2.142, 3.716, 17.431], [-2.179, 5.344, 17.162], [-3.359, 2.92, 17.437], [0.6, 5.782, 17.384], [-4.995, 4.871, 17.349], [-1.049, 7.723, 17.435], [-6.612, 6.89, 17.229], [-7.751, 4.483, 17.43], [-3.751, 7.326, 17.412], [-9.291, 6.522, 17.367], [-5.34, 9.339, 17.375], [0.691, 4.219, 19.6], [-0.525, 1.8, 19.529], [3.465, 4.62, 19.553], [-0.905, 6.22, 19.621], [-2.054, 3.845, 19.506], [1.895, 6.636, 19.595], [-3.688, 5.804, 19.547], [-4.838, 3.395, 19.606], [-5.27, 7.809, 19.52], [-6.41, 5.41, 19.579], [-2.496, 8.22, 19.625], [-7.988, 7.425, 19.589], [-9.203, 5.017, 19.594], [1.966, 5.103, 21.781], [0.782, 2.688, 21.781], [-0.402, 0.273, 21.781], [0.388, 7.116, 21.781], [-0.796, 4.701, 21.781], [-1.98, 2.286, 21.781], [-2.375, 6.713, 21.781], [-3.559, 4.298, 21.781], [-3.954, 8.726, 21.781], [-5.138, 6.311, 21.781], [-6.322, 3.896, 21.781], [-6.716, 8.323, 21.781], [-7.9, 5.908, 21.781], [-0.665, 3.225, 23.994], [3.282, 6.042, 23.994], [2.098, 3.627, 23.994], [-2.244, 5.237, 23.994], [-3.428, 2.822, 23.994], [0.519, 5.64, 23.994], [-5.006, 4.835, 23.994], [-1.06, 7.652, 23.994], [-6.585, 6.847, 23.994], [-7.769, 4.432, 23.994], [-3.822, 7.25, 23.994], [-9.348, 6.445, 23.994], [-5.401, 9.262, 23.994]]}, "run_times": ["search of a film's placings with PET-MAD (124 atoms): 74 s on 16 vCPUs (AMD EPYC).", "r²SCAN+rVV10 relaxation of a slab, 5 runs (52 to 124 atoms): 63 to 778 s each on 16 vCPUs (AMD EPYC, Intel Xeon).", "r²SCAN+rVV10 levels of a slab (124 atoms): 101 s on 16 vCPUs (AMD EPYC)."]}